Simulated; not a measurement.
{"property": "hyperfine couplings of a paramagnetic defect, as ESR and ENDOR would see them", "host": "bulk hexagonal BN", "formula": "BN", "defect": "C on a site of B next to C on a site of N", "symbol": "C_B–C_N", "charge": -1, "spin_S": "1/2", "method": "Every coupling is calculated by DFT, and not measured, in the plane-wave PAW program VASP 6.6.1 (a patched build), with the tensors as in Szász, Hornos, Marsman and Gali (Phys. Rev. B 88, 075202). Each is under its method's name: the screened hybrid HSE06; DD-PBE0, an unscreened hybrid with a share of 1/ε∞ = 0.262 of exact exchange (with ε∞ from r²SCAN in our DFT code); the meta-GGA r²SCAN; or the GGA PBEsol. With less exact exchange a trapped carrier tends to spread further. The cell has 168 sites, on the measured lattice (Wyckoff, Crystal Structures, volume 1, 1963), with the Γ point alone, a cutoff of 400 eV and the PAW files B, C and N. The starting structure and the spin came from an earlier search over sites, shapes and spins, in r²SCAN and HSE06 in our DFT code. HSE06 relaxed it at that spin, aiming at forces under 0.05 eV/Å. Each method was then made self-consistent at that one structure and spin, from HSE06's orbitals. The contact term includes VASP's perturbative term for the core's polarisation at B, C and N, which VASP finds with a GGA's potential in every method. The calculation is scalar-relativistic, with no spin–orbit coupling, and so has no g shift and no orbital term. It has no vibrations either. Nuclear spins, moments and abundances are from EasySpin's table, after Stone (IAEA INDC(NDS)-0658 and 0650).", "lab_check": "For nuclei other than transition-metal guests' own, the method passed its check against 73 measured couplings of 45 centres: HSE06's median error in a coupling's size was 7%, with 65 within 30%. DD-PBE0's was 7%, r²SCAN's 10% and PBEsol's 19%. HSE06's median error in 16 measured quadrupole couplings' sizes was 8%, and 58 of 71 centres had the point group of their source's model. Signs weren't checked, and many of the measured values were read from abstracts or from others' tables. Another 8 measured centres have no finished calculation.", "known_error": "In tests in HSE06 on a few centres, the largest coupling of the atom with the most spin changed by up to 7% in a cell twice as large (5 centres, in SiC, AlN, Si₃N₄ and HfO₂), by up to 3% with a higher cutoff and finer grids (9 centres), and by under 1% when relaxed further (10). In the first two of those tests, weaker couplings changed by up to 11% and 6%. All of those were at the Γ point. For five more centres in smaller cells of InGaZnO₄, In₂O₃ and ZnO, three of them at a mean-value point, the higher cutoff and finer grids changed none by over 4%. In narrower gaps the spin reaches further, and the errors are larger: for Se⁺ in Si, in PBEsol, 512 sites on a mesh changed the nearest Si's coupling by about 20%, and a weaker one by over a factor of two. Each PAW file was tested on a few small radicals or free ions, against all-electron X2C in PySCF in the same functional, with the coupling's operator by our own code. Each isotope below has VASP's error in a for the worst test with s-like spin, and for the worst with pure p or d spin, whose a comes from polarisation alone, where there was such a test. Those errors are percentages of the all-electron HSE06 value, and a positive one lies on the side away from zero. With p or d spin, much of r²SCAN's and PBEsol's difference from HSE06 in a is this error in the core's treatment, so b and the atoms' spins compare the functionals more fairly. The field gradients weren't tested in that way. Quadrupole couplings of B, Zn, Ga, Ge and In may be somewhat off. Searching 61 defects again, with three times the random moves, found a lower state at 7 of their 183 stable charges (4%).", "definitions": "Couplings are for H = S·A·I, with the state's whole spin S, and include the sign of the isotope's magnetic moment. The isotropic part a is the contact term. The axial part b is half of the dipolar principal value of largest size, so an axial tensor has a + 2b along its axis and a − b across it. At g = 2, 28.0 MHz splits a line by 1 mT. Vzz is the electric field gradient's principal value of largest size, and η is |Vxx − Vyy|/|Vzz|. In the methods other than HSE06, b and Vzz are from the principal values whose axes lie nearest to HSE06's. An atom's spin is the net spin, in electrons, of all the space that is nearer to it than to any other atom, so a vacancy's is shared among its neighbours. The parts by angular momentum are those within its PAW sphere, which misses much of a diffuse orbital and can take in some of a neighbour's. Places are in Å from the defect's middle. They and the axes are in the Cartesian frame of the primitive cell below. A small v is a vacancy.", "structure_in_HSE06": {"in_words": "One C lies on a 3-fold site of B, with 1 C at 1.40 Å and 2 N at 1.41 to 1.42 Å. One C lies on a 3-fold site of N, with 1 C at 1.40 Å and 2 B at 1.48 Å. Those two atoms are 1.40 Å apart.", "atoms_as_element_x_y_z_spin": ["C -0.61 0.35 0.00 0.43", "C 0.61 -0.35 0.00 0.01", "N -0.61 1.76 0.00 0.01", "N -1.84 -0.35 0.00 0.01", "B 0.65 -1.83 0.00 0.07", "B 1.91 0.35 0.00 0.07"]}, "spin_on_all_atoms_by_element": {"HSE06": {"B": 0.49, "C": 0.43, "N": 0.07}, "DD-PBE0": {"B": 0.49, "C": 0.44, "N": 0.07}, "r²SCAN": {"B": 0.53, "C": 0.42, "N": 0.05}, "PBEsol": {"B": 0.59, "C": 0.33, "N": 0.09}}, "isotopes": {"¹³C": {"I": "1/2", "γ/2π_MHz/T": 10.708, "natural_abundance_percent": 1.07, "tests_on_radicals": {"with s-like spin": {"all_electron_a_in_HSE06_MHz": 288, "VASP's_error_percent": {"HSE06": 1, "r²SCAN": 9, "PBEsol": 5}}, "with pure p spin": {"all_electron_a_in_HSE06_MHz": 83.2, "VASP's_error_percent": {"HSE06": 5, "r²SCAN": 40, "PBEsol": 19}}, "VASP's_error_in_b_in_HSE06_percent": 3}}, "¹¹B": {"I": "3/2", "γ/2π_MHz/T": 13.663, "Q_barn": 0.04059, "natural_abundance_percent": 80.1, "tests_on_radicals": {"with s-like spin": {"all_electron_a_in_HSE06_MHz": 375, "VASP's_error_percent": {"HSE06": 1, "r²SCAN": 2, "PBEsol": 4}}, "with pure p spin": {"all_electron_a_in_HSE06_MHz": -22.0, "VASP's_error_percent": {"HSE06": 99, "r²SCAN": -81, "PBEsol": 5}}, "VASP's_error_in_b_in_HSE06_percent": 2}}, "¹⁴N": {"I": "1", "γ/2π_MHz/T": 3.078, "Q_barn": 0.02044, "natural_abundance_percent": 99.632, "tests_on_radicals": {"with s-like spin": {"all_electron_a_in_HSE06_MHz": 127, "VASP's_error_percent": {"HSE06": 2, "r²SCAN": 13, "PBEsol": 5}}, "with pure p spin": {"all_electron_a_in_HSE06_MHz": 26.2, "VASP's_error_percent": {"HSE06": 6, "r²SCAN": 67, "PBEsol": 22}}, "VASP's_error_in_b_in_HSE06_percent": 3}}}, "about_the_shells": "No symmetry was imposed on the runs. The approximate point group has those of the crystal's operations that keep the nearby atoms within 0.07 Å (0.2 Å in a flexible network, if its bonds match), and the main spins and their couplings within 15%, in HSE06 or on a mesh if one was run. Spins and tensors are averaged over it, since the supercell and its k-point often have less symmetry than the defect. Where they split like nuclei by more than that, the group found is too low. A shell is the nuclei of one element that lie about as far from the defect's middle and whose principal values match within about 5% of the largest, by symmetry or by chance. Its values are their mean, and its place, neighbours and axis are those of one of them. Only the defect's own atoms, those with the most spin and the most strongly coupled are given, and none that lies nearly as close to the defect's image in the next cell. The values are for one frozen structure, whose spin can be gathered on fewer atoms than ESR finds. A real centre that hops or tunnels between like distortions shows their average, and one on another of the host's sites may differ.", "approximate_point_group": "C2v", "shells": [{"nucleus": "¹³C", "count": 1, "role": "the defect's own and the one with the most spin in HSE06", "place_Å": "-0.61 0.35 0.00", "neighbours": "1 C at 1.40 Å and 2 N at 1.41 to 1.42 Å", "spin_on_each_atom": {"HSE06": 0.429, "DD-PBE0": 0.436, "r²SCAN": 0.427, "PBEsol": 0.306}, "spin_in_its_sphere_in_HSE06": {"s": 0.018, "p": 0.272}, "isotropic_a_MHz": {"HSE06": 63.7, "DD-PBE0": 65.0, "r²SCAN": 97.8, "PBEsol": 29.9}, "core's_part_of_a_in_HSE06_MHz": -63.6, "axial_b_MHz": {"HSE06": 52.0, "DD-PBE0": 52.9, "r²SCAN": 54.0, "PBEsol": 37.2}, "principal_values_in_HSE06_MHz": [168, 11.8, 11.6], "axis_of_b_in_HSE06": "0.00 0.00 1.00"}, {"nucleus": "¹³C", "count": 1, "role": "the defect's own", "place_Å": "0.61 -0.35 0.00", "from_the_nearest_atom_with_the_most_spin_Å": 1.4, "neighbours": "1 C at 1.40 Å and 2 B at 1.48 Å", "spin_on_each_atom": {"HSE06": 0.006, "DD-PBE0": 0.005, "r²SCAN": -0.005, "PBEsol": 0.022}, "spin_in_its_sphere_in_HSE06": {"s": -0.004, "p": -0.02}, "isotropic_a_MHz": {"HSE06": -27.0, "DD-PBE0": -27.6, "r²SCAN": -27.4, "PBEsol": -16.1}, "core's_part_of_a_in_HSE06_MHz": 3.59, "axial_b_MHz": {"HSE06": 1.09, "DD-PBE0": 1.13, "r²SCAN": 1.38, "PBEsol": 0.26}, "principal_values_in_HSE06_MHz": [-28.5, -27.7, -24.8], "axis_of_b_in_HSE06": "0.87 -0.50 0.00"}, {"nucleus": "¹¹B", "count": 2, "place_Å": "0.65 -1.83 0.00", "from_the_nearest_atom_with_the_most_spin_Å": 2.51, "neighbours": "2 N at 1.46 to 1.47 Å and 1 C at 1.48 Å", "spin_on_each_atom": {"HSE06": 0.07, "DD-PBE0": 0.071, "r²SCAN": 0.068, "PBEsol": 0.055}, "spin_in_its_sphere_in_HSE06": {"s": 0.003, "p": 0.036}, "isotropic_a_MHz": {"HSE06": 5.71, "DD-PBE0": 5.96, "r²SCAN": 10.5, "PBEsol": 2.75}, "core's_part_of_a_in_HSE06_MHz": -6.86, "axial_b_MHz": {"HSE06": 4.43, "DD-PBE0": 4.47, "r²SCAN": 4.33, "PBEsol": 3.48}, "principal_values_in_HSE06_MHz": [14.6, 1.84, 0.72], "axis_of_b_in_HSE06": "0.00 0.00 1.00", "quadrupole_coupling_eQVzz/h_MHz": {"HSE06": 3.44, "DD-PBE0": 3.46, "r²SCAN": 3.48, "PBEsol": 3.33}, "η_in_HSE06": 0.57}, {"nucleus": "¹¹B", "count": 2, "place_Å": "-3.09 0.34 0.00", "from_the_nearest_atom_with_the_most_spin_Å": 2.49, "neighbours": "3 N at 1.44 to 1.45 Å", "spin_on_each_atom": {"HSE06": 0.037, "DD-PBE0": 0.037, "r²SCAN": 0.038, "PBEsol": 0.033}, "spin_in_its_sphere_in_HSE06": {"s": 0.002, "p": 0.021}, "isotropic_a_MHz": {"HSE06": 3.25, "DD-PBE0": 3.37, "r²SCAN": 5.9, "PBEsol": 2.03}, "core's_part_of_a_in_HSE06_MHz": -3.99, "axial_b_MHz": {"HSE06": 2.31, "DD-PBE0": 2.3, "r²SCAN": 2.34, "PBEsol": 2.18}, "principal_values_in_HSE06_MHz": [7.86, 1.69, 0.21], "axis_of_b_in_HSE06": "0.00 0.00 1.00", "quadrupole_coupling_eQVzz/h_MHz": {"HSE06": 3.42, "DD-PBE0": 3.44, "r²SCAN": 3.45, "PBEsol": 3.17}, "η_in_HSE06": 0.05}, {"nucleus": "¹⁴N", "count": 2, "place_Å": "-1.84 -0.35 0.00", "from_the_nearest_atom_with_the_most_spin_Å": 1.42, "neighbours": "1 C at 1.42 Å and 2 B at 1.44 to 1.46 Å", "spin_on_each_atom": {"HSE06": 0.009, "DD-PBE0": 0.009, "r²SCAN": 0.005, "PBEsol": 0.012}, "spin_in_its_sphere_in_HSE06": {"s": -0.003, "p": -0.015}, "isotropic_a_MHz": {"HSE06": -6.78, "DD-PBE0": -6.94, "r²SCAN": -5.58, "PBEsol": -4.57}, "core's_part_of_a_in_HSE06_MHz": 0.95, "axial_b_MHz": {"HSE06": 0.08, "DD-PBE0": 0.08, "r²SCAN": 0.06, "PBEsol": 0.14}, "principal_values_in_HSE06_MHz": [-6.91, -6.81, -6.63], "axis_of_b_in_HSE06": "0.00 0.00 1.00", "quadrupole_coupling_eQVzz/h_MHz": {"HSE06": 1.79, "DD-PBE0": 1.8, "r²SCAN": 1.84, "PBEsol": 1.71}, "η_in_HSE06": 0.18}, {"nucleus": "¹¹B", "count": 2, "place_Å": "-1.83 -1.81 0.00", "from_the_nearest_atom_with_the_most_spin_Å": 2.49, "neighbours": "3 N at 1.44 to 1.46 Å", "spin_on_each_atom": {"HSE06": 0.032, "DD-PBE0": 0.031, "r²SCAN": 0.034, "PBEsol": 0.035}, "spin_in_its_sphere_in_HSE06": {"s": 0.001, "p": 0.017}, "isotropic_a_MHz": {"HSE06": 2.53, "DD-PBE0": 2.6, "r²SCAN": 4.98, "PBEsol": 2.08}, "core's_part_of_a_in_HSE06_MHz": -3.16, "axial_b_MHz": {"HSE06": 1.77, "DD-PBE0": 1.74, "r²SCAN": 1.98, "PBEsol": 2.2}, "principal_values_in_HSE06_MHz": [6.06, 1.41, 0.1], "axis_of_b_in_HSE06": "0.00 0.00 1.00", "quadrupole_coupling_eQVzz/h_MHz": {"HSE06": 3.38, "DD-PBE0": 3.41, "r²SCAN": 3.4, "PBEsol": 3.07}, "η_in_HSE06": 0.1}, {"nucleus": "¹¹B", "count": 1, "place_Å": "3.16 -1.82 0.00", "from_the_nearest_atom_with_the_most_spin_Å": 4.35, "neighbours": "3 N at 1.44 to 1.46 Å", "spin_on_each_atom": {"HSE06": 0.016, "DD-PBE0": 0.016, "r²SCAN": 0.015, "PBEsol": 0.013}, "spin_in_its_sphere_in_HSE06": {"s": 0.001, "p": 0.009}, "isotropic_a_MHz": {"HSE06": 1.78, "DD-PBE0": 1.84, "r²SCAN": 2.69, "PBEsol": 1.06}, "core's_part_of_a_in_HSE06_MHz": -1.86, "axial_b_MHz": {"HSE06": 1.05, "DD-PBE0": 1.05, "r²SCAN": 0.94, "PBEsol": 0.9}, "principal_values_in_HSE06_MHz": [3.88, 1.1, 0.36], "axis_of_b_in_HSE06": "0.00 0.00 1.00", "quadrupole_coupling_eQVzz/h_MHz": {"HSE06": 3.58, "DD-PBE0": 3.6, "r²SCAN": 3.62, "PBEsol": 3.34}, "η_in_HSE06": 0.12}, {"nucleus": "¹¹B", "count": 2, "place_Å": "-0.60 -4.00 0.00", "from_the_nearest_atom_with_the_most_spin_Å": 4.35, "neighbours": "3 N at 1.42 to 1.45 Å", "spin_on_each_atom": {"HSE06": 0.018, "DD-PBE0": 0.017, "r²SCAN": 0.019, "PBEsol": 0.021}, "spin_in_its_sphere_in_HSE06": {"p": 0.01}, "isotropic_a_MHz": {"HSE06": 1.17, "DD-PBE0": 1.19, "r²SCAN": 2.36, "PBEsol": 1.2}, "core's_part_of_a_in_HSE06_MHz": -1.96, "axial_b_MHz": {"HSE06": 1.17, "DD-PBE0": 1.13, "r²SCAN": 1.24, "PBEsol": 1.52}, "principal_values_in_HSE06_MHz": [3.51, -0.45, 0.45], "axis_of_b_in_HSE06": "0.00 0.00 1.00", "quadrupole_coupling_eQVzz/h_MHz": {"HSE06": 3.61, "DD-PBE0": 3.63, "r²SCAN": 3.64, "PBEsol": 3.32}, "η_in_HSE06": 0.13}], "agreement_between_methods": {"about": "Each is against HSE06. The overlap is 1 − Σ|s − s′|/Σ(|s| + |s′|) over all atoms, and is 1 where their spins are the same. The counts and the mean are over the shells above that have a principal value of 5 MHz or more in HSE06, and the mean is of the changes' sizes, in the principal value whose axis lies nearest to that of HSE06's largest. DD-PBE0 has nearly HSE06's share of exact exchange in this host, so their agreement is little test.", "DD-PBE0": {"overlap_of_the_atoms'_spins": 0.99, "shells_with_the_same_sign_of_a": "6 of 6", "same_strongest_shell": true, "mean_change_in_the_largest_principal_value_percent": 2}, "r²SCAN": {"overlap_of_the_atoms'_spins": 0.96, "shells_with_the_same_sign_of_a": "6 of 6", "same_strongest_shell": true, "mean_change_in_the_largest_principal_value_percent": 26}, "PBEsol": {"overlap_of_the_atoms'_spins": 0.83, "shells_with_the_same_sign_of_a": "6 of 6", "same_strongest_shell": true, "mean_change_in_the_largest_principal_value_percent": 29}}, "host_crystal": {"space_group": "P6_3/mmc", "primitive_cell_Å": ["2.5040 0.0000 0.0000", "-1.2520 2.1685 0.0000", "0.0000 0.0000 6.6610"], "supercell_matrix": [[-2, 3, -1], [-2, 3, 1], [5, 3, -1]], "nearest_image_Å": 12.8}, "run_times": ["a rough start in PBEsol or PBEsol+U, an HSE06 relaxation, and the couplings in HSE06 and then in the three other methods, in VASP (168 atoms): 2,147 s on 16 vCPUs (AMD EPYC)."]}